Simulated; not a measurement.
{"formula": "Tl3AcSc2Te6", "space_group": "C2/m", "property": "electric field gradients and quadrupole couplings", "method": {"name": "r²SCAN+rVV10", "program": "dft", "known_error": "In our tests on 74 crystals, 83 quadrupole couplings of various elements lay typically 10% from the measured ones, and within 25% four times in five, though small ones can be far off."}, "notes": ["The gradients are for atoms at rest. Vzz is the tensor's principal value of largest size. A coupling is the size of eQVzz/h, for the isotope's tabulated quadrupole moment Q (Stone, IAEA, INDC(NDS)-0833, 2021). A site's number counts its element's sites in the structure's order.", "Spin–orbit coupling is left out, which can move the gradients at and beside Tl and Te. In our tests it moved some heavy elements' by next to nothing, and Bi's in Bi₂Se₃ by over half.", "We haven't compared a gradient at Tl1, Tl2 and Ac with measurement, so the known error doesn't cover it.", "The remaining notes are on the crystal's structure and ground state.", "Without spin–orbit coupling, a narrow gap in r²SCAN+rVV10 of a compound of Sb, Te, Hg or Tl can be too wide as well as too narrow.", "With spin–orbit coupling a gap in r²SCAN+rVV10 is usually too narrow, so it needn't be nearer the real one than the gap without."], "values": {"sites": {"Tl1": {"Vzz_1e21_V_per_m2": -12.3, "asymmetry": 0.07}, "Tl2": {"Vzz_1e21_V_per_m2": 6.81, "asymmetry": 0.75}, "Sc": {"Vzz_1e21_V_per_m2": 0.49, "asymmetry": 0.74, "Vzz_axis": "at 81° to its shortest bond (to Te)", "isotope": "45Sc", "quadrupole_coupling_size_MHz": 2.58, "highest_NQR_line_MHz": 0.521}, "Ac": {"Vzz_1e21_V_per_m2": 7.09, "asymmetry": 0.62}, "Te1": {"Vzz_1e21_V_per_m2": -5.11, "asymmetry": 0.38}, "Te2": {"Vzz_1e21_V_per_m2": -5.4, "asymmetry": 0.62}}}, "structure": {"cell": {"a": 7.68, "b": 13.216, "c": 8.42, "beta": 107.6}, "sites": [["Tl", "2a", 0, 0, 0], ["Tl", "4g", 0, 0.3451, 0], ["Sc", "4h", 0, 0.1679, 0.5], ["Ac", "2d", 0, 0.5, 0.5], ["Te", "4i", 0.2033, 0, 0.7059], ["Te", "8j", 0.2453, 0.1824, 0.2836]], "relaxed_in": "r²SCAN+rVV10", "starting_structure": "a calculated one from the Alexandria database"}, "ground_state": {"method": "r²SCAN+rVV10", "program": "dft", "energy_above_hull_meV_per_atom": 34, "magnetic_order": "none"}, "run_times": {"this_property": ["r²SCAN+rVV10 single point with electric field gradients (12 atoms, 100 k-points): 25 s on 16 vCPUs (Intel Xeon)."]}}